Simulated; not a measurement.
{"step": "Rh(acac)(CO)2* → Rh(acac)(CO)* + CO*", "covered_by": "Si*, 8 in the cell, or 4.5 a nm²", "abbreviations": {"acac": "acetylacetonate, C5H7O2"}, "face": "Rh(211)", "about": "Part of a network of reactions for the thermal atomic layer deposition of Rh on itself. The slab was cut from the crystal at rev-vdW-DF2's lattice (a = 3.811 Å), and is 8.4 Å thick, with its lowest 50% of atoms held. It has (111) terraces three atoms wide, between (100) steps. In rev-vdW-DF2's tests of this slab with Cl, CO and an adatom, a finer k-mesh than the energies' moved an energy of adsorption by up to 0.02 eV (1.3%), a wider cell (where the site was the same) by 0.006 eV (0.4%), and more held layers by 0.03 eV (1.7%), where the percentages are of those energies' mean size. The clean slab has no moment in rev-vdW-DF2, but r²SCAN+rVV10 has a magnetic state that is 2 meV an atom lower, which isn't used.", "method": "Plane-wave PAW DFT in our DFT code. rev-vdW-DF2 made the structures and vibrations, from starts that learned potentials proposed, and r²SCAN+rVV10, optB88-vdW and RPBE are single points on those structures. optB88-vdW is close kin to rev-vdW-DF2, so their agreement shows little. RPBE has no dispersion, so it binds large fragments too weakly, to the slab and to each other. A star marks what is adsorbed. Energies are electronic, with no zero-point energy unless they say so. PET-MAD ran with D3 dispersion. The slab is Rh120, with its lowest 60 atoms held, in a cell of 1.78 nm² by 25 Å, with a dipole correction. Its k-mesh is 2×2 shifted for structures and 2×2 shifted for energies, which are extrapolated from a Gaussian smearing of 0.2 eV. Each energy had a search for lower electronic states. rev-vdW-DF2's also tested for a magnet, and the other methods have spin only where it found one. In a bond or a structure the slab's atoms are marked (s) and the layer's (l), and z is from the slab's highest atom under the layer alone. Atoms count as bonded within 1.22 times the sum of their covalent radii plus 0.1 Å, and hollows of different stacking aren't told apart. Wavenumbers are with the slab held still, so by the reduced mass the stretch of a bond to one of its atoms is too low, by up to about half where that atom is much the lighter. The layer is held still too, so the stretch of a heavy atom's bond to one of its light atoms can be several times too low. The layer serves as the surface. Its atoms stay near their places in the lowest arrangement found in which all touch the slab, and none of the slab's moves by over about 1.8 Å. Each energy is taken against that layer alone. Whatever the equation names is added to the whole layer. Whether such a layer would form, or last at a process's temperature, isn't tested here. Each reactant and product is at its lowest found, in a cell of its own with the whole layer.", "the_layer_alone_in_rev-vdW-DF2": {"copies_by_their_bonds": {"Si to 5 Rh": 8}, "contacts_of_bonding_length_between_copies": {"Si–Si": 6}}, "search": "The learned potential PET-MAD began 18 scans and 40 guesses with the bonds half made, and refined the lowest. Another search began from a low pose of Rh(acac)(CO)2* that DFT had relaxed, and DFT also tried pulling that apart. DFT tried only the lowest few paths, and a lower one may exist. Moves between sites are taken to be faster than the step.", "known_errors": ["Against 15 barriers of small molecules on Ru, Rh, Ir and NiAl, derived from measurements (three are those of functionals that match molecular beams, one of them RPBE), the mean absolute error was 0.41 eV (46% of the mean size) in rev-vdW-DF2, 0.50 (55%) in r²SCAN+rVV10, 0.35 (39%) in optB88-vdW and 0.16 (18%) in RPBE. On average rev-vdW-DF2 put the 7 from the gas 0.56 eV (77%) too low, the 5 splittings on the surface 0.29 eV (31%) too low and the 3 recombinations 0.28 eV (22%) too high. In rev-vdW-DF2, 29 differences between them of over 0.2 eV (0.87 on average) were 58% off, and 86% had the right sign. So rev-vdW-DF2 missed our pass mark (0.2 eV and 25%, with differences under 50% off and 85% right in sign). RPBE met it. Trends between faces are barely tested. No measured case had a halogen, a precursor or a large ligand, or was on Mo or a silicide.", "In all 26 whole reactions that were checked against tabulated enthalpies (of metal halides, carbonyls and RuO₄), all four methods put the way from the gaseous precursor to the film too far uphill, by a mean 1.6 to 1.9 eV a molecule (47% to 57% of the mean size). Their spread doesn't show this error, and how it's shared among the steps is unknown.", "That check is of clean faces. Among spectators only two values were checked, water's binding among O on Ru and CO's barrier to burning among O on Rh (with 0.44 of a layer, against the measured 0.5), and the mean absolute error was 0.18 eV (20% of the mean size) in rev-vdW-DF2, 0.33 (37%) in r²SCAN+rVV10, 0.18 (21%) in optB88-vdW and 0.27 (30%) in RPBE. These are too few for a pass.", "A lower arrangement may exist. A fragment that is no step's reactant has seldom had such a start.", "Of 161 random states and tops on covered faces, a search twice as long from another seed found one lower by over 0.1 eV for 29 (18%), by 1.12 eV at most, and only a higher one for 25. It found one for 1 of the 2 that had none.", "In 14 random cases with no spin in the narrower cells, VASP's r²SCAN+rVV10 gave the saddles' heights over their two ends within 0.008 eV of this program's on average (1.0% of their mean size), and 0.04 eV at worst."], "outcome": "The top is a saddle that was converged on DFT's forces, with a negative curvature along its mode. DFT relaxations from its two sides gave the structures before and after it. Those could stop at 0.05 eV/Å, so either may be a shelf and no true minimum.", "top_above_the_reactants_eV": {"covered": {"r²SCAN+rVV10": 0.8, "optB88-vdW": 0.78, "RPBE": 0.83}, "clean": {"rev-vdW-DF2": 0.12, "r²SCAN+rVV10": 0.13, "optB88-vdW": 0.11, "RPBE": 0.07}}, "top_above_the_free_molecule_eV": {"covered": {"r²SCAN+rVV10": -3.53, "optB88-vdW": -2.66, "RPBE": 0.11, "signs": "differ, but only by RPBE's"}, "clean": {"rev-vdW-DF2": -4.0, "r²SCAN+rVV10": -4.64, "optB88-vdW": -3.97, "RPBE": -1.61}}, "rise_of_the_top_from_the_clean_face_eV": {"r²SCAN+rVV10": 1.11, "optB88-vdW": 1.3, "RPBE": 1.72, "signs": "agree"}, "rates": {"about": "By transition-state theory, at kT/h over the highest in free energy of the top and the two sides, with no tunnelling, diffusion or count of equivalent paths. Where two fragments meet, a constant is per site, and is to be multiplied by both coverages. The adsorbate's atoms vibrate harmonically on a rigid slab, with imaginary modes and those under 50 cm⁻¹ raised to that, which understates the entropy of what is loosely bound. They leave out the layer's own vibrations and the entropy of its arrangements. The products apart have no energy here, so no rise to them is counted.", "°C": [200, 300, 400], "forward": {"rev-vdW-DF2_zero_point_change_to_the_top_eV": -0.03, "rev-vdW-DF2_prefactor_over_the_top_at_300_°C_per_s": "5.0e+11", "log10_rate_constant_per_s": {"rev-vdW-DF2": [3.9, 5.3, 6.2], "r²SCAN+rVV10": [3.5, 4.9, 5.9], "optB88-vdW": [3.7, 5.1, 6.1], "RPBE": [3.1, 4.6, 5.7], "range": [0.8, 0.7, 0.5], "range_without_RPBE": [0.4, 0.4, 0.3]}}, "from_the_gas": {"about": "Of an ideal gas that is trapped at every collision, and then either leaves or takes this step, on 15 sites a nm².", "collisions_per_site_and_s_at_10_Pa": [5000.0, 4600.0, 4200.0], "log10_chance_per_collision": {"rev-vdW-DF2": [0.0, 0.0, 0.0], "r²SCAN+rVV10": [0.0, 0.0, 0.0], "optB88-vdW": [0.0, 0.0, 0.0], "RPBE": [-8.7, -8.6, -8.5], "range": [8.7, 8.6, 8.5], "range_without_RPBE": [0.0, 0.0, 0.0]}}}, "in_rev-vdW-DF2": {"apart": {"Rh(acac)(CO)2*": "Rh to 3 Rh and 1 Si; C to 1 Rh (×3); O to 1 Si; O to 1 Rh; C to 2 Rh"}, "along_the_path": {"before": {"eV_against_the_top_on_the_structures_mesh": -0.09, "parting_Rh1–C18_Å": 2.03, "bonded": "Rh to 2 Rh and 1 Si; C to 1 Rh (×3); O to 1 Si (×2); C to 2 Rh; C to 3 Rh; O to 1 Rh"}, "top": {"eV_against_the_top_on_the_structures_mesh": 0.0, "parting_Rh1–C18_Å": 2.3, "bonded": "Rh to 3 Rh and 1 Si; C to 1 Rh (×2); O to 1 Si (×2); C to 2 Rh (×2); C to 3 Rh; O to 1 Rh"}, "after": {"eV_against_the_top_on_the_structures_mesh": -0.27, "parting_Rh1–C18_Å": 3.49, "bonded": "Rh to 3 Rh and 2 Si; C to 1 Rh (×2); O to 1 Si (×2); C to 2 Rh; C to 3 Rh (×2); O to 1 Rh"}}, "at_the_top": {"bonds_to_the_slab_Å": {"Rh1–Rh(s)": [2.52, 2.86, 3.11], "Rh1–Si(l)": [2.69], "C6–Rh(s)": [2.12], "O7–Si(l)": [1.8], "C8–Rh(s)": [2.34, 2.52], "C10–Rh(s)": [2.12], "O15–Si(l)": [1.78], "C16–Rh(s)": [2.1, 2.16, 2.4], "O17–Rh(s)": [2.27], "C18–Rh(s)": [2.02, 2.17]}, "own_bonds_Å": {"C2–C6": 1.51, "Rh1–O7": 2.27, "C6–O7": 1.44, "C6–C8": 1.45, "C8–C10": 1.44, "C10–C11": 1.51, "Rh1–O15": 2.21, "C10–O15": 1.44, "Rh1–C16": 2.04, "C16–O17": 1.24, "Rh1–C18": 2.3}, "bader_charge_e": -1.89, "bader_charges_e": {"Rh1": 0.47, "C2": 0.04, "C6": 0.35, "O7": -1.22, "C8": -0.09, "C10": 0.36, "C11": 0.04, "O15": -1.23, "C16": 0.56, "O17": -1.05, "C18": 0.73, "O19": -1.06}, "work_function_eV": {"the_layer_alone": 5.2, "with_it": 4.93}, "wavenumbers_cm-1": "120i 82 89 120 124 138 150 159 179 201 203 221 232 233 238 253 284 294 308 334 364 380 395 404 441 450 496 548 568 661 733 767 877 926 992 1004 1009 1030 1101 1194 1274 1348 1352 1402 1409 1416 1419 1432 1450 1730 2896 2908 2952 2968 3025 3029 3051", "structure_Å": "Rh1 0.00 0.00 1.23; C2 -3.78 1.84 2.92; H3 -3.70 2.91 2.66; H4 -3.38 1.71 3.94; H5 -4.84 1.56 2.91; C6 -2.99 0.99 1.96; O7 -1.63 1.46 1.86; C8 -3.30 -0.43 2.00; H9 -4.32 -0.58 2.36; C10 -2.56 -1.67 2.04; C11 -3.12 -2.79 2.88; H12 -2.74 -3.76 2.54; H13 -4.22 -2.81 2.83; H14 -2.81 -2.65 3.93; O15 -1.12 -1.72 2.04; C16 0.98 1.77 0.95; O17 1.71 2.10 1.89; C18 2.00 -1.12 1.42; O19 2.17 -1.33 2.58; Rh(s) -0.88 -1.08 -1.55; Rh(s) 1.10 0.70 -0.92; Rh(s) 1.39 -1.97 -0.31; Si(l) -0.87 -2.41 0.42; Rh(s) -3.69 1.01 -0.04; Si(l) -1.80 2.54 0.43; Rh(s) -3.14 -1.63 0.00; Rh(s) 0.35 3.17 -0.47; Rh(s) 3.15 2.44 0.17; Rh(s) 3.50 -0.31 0.08"}}, "notes": ["The two faces' tops are bound in unlike ways, so their difference includes a change of path."], "doubts": ["Some of these results are doubtful; see the notes after them."], "notes_on_the_results": {"doubts": ["In rev-vdW-DF2 1 of 4 starts of Rh(acac)(CO)2* on the clean face didn't stay as they were. The lowest of those became Rh(CO)2* + acac*, 0.12 eV above the given state, which may be short-lived."]}, "run_times": ["a search for a fragment's layers with the learned potential PET-MAD (162 atoms): 6,352 s on 16 vCPUs (Intel Xeon).", "anneals by molecular dynamics, and relaxations with a learned potential, and not DFT (128 atoms): 90 s on one shared H100.", "relaxations with a learned potential, and not DFT (128 atoms): 1 s on one shared H100.", "rev-vdW-DF2 relaxation of a slab in our DFT code, 4 runs (128 atoms): 144 to 336 s each on 16 vCPUs (AMD EPYC, Intel Xeon).", "rev-vdW-DF2 single point on a slab in our DFT code, with a search for lower electronic states, 3 runs (128 to 147 atoms): 179 to 489 s each on 16 vCPUs (AMD EPYC, Intel Xeon).", "a search for a fragment's poses with the learned potential PET-MAD (147 atoms): 4,737 s on 16 vCPUs (Intel Xeon).", "a search for a step's saddles with the learned potential PET-MAD, 2 runs (147 atoms): 4,054 to 5,538 s each on 16 vCPUs (Intel Xeon).", "rev-vdW-DF2 search for a saddle and its ends in our DFT code, with the learned potential PET-MAD choosing the steps, 3 runs (147 atoms): 2,130 to 13,911 s each on 16 vCPUs (AMD EPYC, Intel Xeon).", "r²SCAN+rVV10 single point on a slab in our DFT code, with a search for lower electronic states, 2 runs (128 to 147 atoms): 485 to 654 s each on 16 vCPUs (Intel Xeon).", "optB88-vdW single point on a slab in our DFT code, with a search for lower electronic states, 2 runs (128 to 147 atoms): 111 to 155 s each on 16 vCPUs (Intel Xeon).", "RPBE single point on a slab in our DFT code, with a search for lower electronic states, 2 runs (128 to 147 atoms): 76 to 79 s each on 16 vCPUs (AMD EPYC).", "rev-vdW-DF2 force constants of an adsorbate by finite differences in our DFT code, 4 runs (147 atoms): 1,612 to 2,010 s each on 16 vCPUs (AMD EPYC, Intel Xeon)."]}